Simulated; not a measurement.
{"formula": "GaAl7N8", "space_group": "Cm", "property": "point defect", "of": {"defect": "Al on Ga's site"}, "method": {"name": "HSE06 supercell at one k-point, with the atoms relaxed from where r²SCAN left them after a search in PBEsol, and corrected for its size, with r²SCAN's changes of energy in a larger supercell of 128 atoms", "program": "VASP 6.6.1, with our DFT code for the band gap and the permittivities, and pydefect 0.10.1 for the correction", "known_error": "This sort of defect wasn't checked systematically, but donors' levels deeper than 0.1 eV were 0.3 eV from measured ones on average, and anion vacancies' 0.5 eV; those tests had no larger supercell and no relaxation in the hybrid."}, "notes": ["Charges from +2 to −2 were calculated, in a supercell of 64 atoms whose images lie 9.6 Å apart. There, at one mean-value k-point, away from Γ, VASP relaxed 23 defect structures with PBEsol, and then, with r²SCAN, the best at each charge that the defect held. A relaxation stops, often at its first step in the second functional, once it is predicted to gain under 4 meV more in the first or 8 meV in the second, and that gain is counted. One that runs out of steps may have up to 50 meV left. The size correction (after Kumagai and Oba) uses a static permittivity of 7.9 to 9.2 by axis.", "An electron that might trap itself beside it wasn't sought. Only the nearest neighbours are listed, so longer bonds may be left out.", "The remaining notes are on the crystal's structure and ground state.", "The gap in r²SCAN is typically 20 to 30% too narrow, by our tests."], "caution": "Some of these results are doubtful; see the notes after them.", "structure": {"cell": {"a": 10.018, "b": 6.231, "c": 7.364, "beta": 132.88}, "sites": [["Ga", "2a", 0, 0, 0], ["Al", "2a", 0.0854, 0, 0.6667], ["Al", "2a", 0.5012, 0, 0.0005], ["Al", "2a", 0.5827, 0, 0.666], ["Al", "4b", 0.2511, 0.2502, 0.5007], ["Al", "4b", 0.3348, 0.2494, 0.1681], ["N", "2a", 0.3109, 0, 0.0007], ["N", "2a", 0.3929, 0, 0.6667], ["N", "2a", 0.8053, 0, 1], ["N", "2a", 0.8928, 0, 0.6602], ["N", "4b", 0.0613, 0.2506, 0.5007], ["N", "4b", 0.1471, 0.2547, 0.1709]], "relaxed_in": "r²SCAN", "starting_structure": "an ordered model of a disordered alloy, made by putting other elements into a structure from the Materials Project or the Crystallography Open Database and relaxing it with the learned potential PET-OMat"}, "values": {"host_band_gap_eV": 5.23, "stable_charges": [0], "transition_levels": []}, "ground_state": {"method": "r²SCAN", "program": "our DFT code", "energy_above_hull_meV_per_atom": 3, "magnetic_order": "none"}, "notes_on_the_results": {"notes": ["VASP then relaxed the perfect cell and three of the defect's structures in HSE06, on the same lattice. The perfect cell's atoms moved by up to 0.01 Å, which gained 0.01 eV, and the defect's structures were given the same moves beforehand. The valence-band top is the perfect cell's highest level, moved by r²SCAN's step from its k-point to the true top, and the gap of 5.2 eV is HSE06's by our DFT code.", "With r²SCAN, VASP also relaxed the states that are stable or nearly so in a larger supercell, of 128 atoms whose images lie 11.8 Å apart, and corrected them likewise. That changed their energies by +0.01 eV at 0. HSE06 wasn't run in that cell, and its energies at those charges are given the same changes.", "The defect is neutral at every Fermi level, with no level found in the gap. No positive state was found to be stable in the gap. No negative state was found to be stable in the gap.", "Counting from the valence-band top, the study from r²SCAN's energies, in the same gap, has no level in the gap.", "At a charge of 0, it has 4 N at 1.89 Å, where Ga had 4 N at 1.93 Å.", "The defect's own relaxation in HSE06 gained 0.01 eV at +2, 0.01 eV at 0 and 0.01 eV at −2.", "HSE06 often makes so wide a gap too narrow, by a few tenths of an eV or, in the widest, by over 2 eV, so levels may lie further from one edge or both than is given, and one just inside the true gap may be missed."]}, "run_times": {"this_property": ["Our DFT code, r²SCAN single point (16 atoms, 63 k-points): 11 s on 4 vCPUs (Intel Xeon Platinum 8259CL).", "Our DFT code, HSE06 single point (16 atoms, 32 k-points): 27 s on 16 vCPUs (Intel Xeon).", "Our DFT code, r²SCAN single point with band energies (16 atoms, 108 k-points, bands at 4 k-points): 22 s on 4 vCPUs (Intel Xeon Platinum 8259CL).", "Our DFT code, r²SCAN DFPT Γ-point phonons, permittivity and Born charges with their ground state (16 atoms, 63 k-points, 63-point k-mesh for the density and further k-points of its own for the field's response): 81 s on 4 vCPUs (Intel Xeon 6975P-C).", "pydefect, finite-size charge corrections, 27 runs: 1 to 2 s each on 4 vCPUs (AMD EPYC), summing to 52 s.", "Its runs, timed or not, include those on the perfect crystal, and the semilocal search for the defect's structures."]}}